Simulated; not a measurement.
{"formula": "Cu8Au4Ga", "space_group": "Pmm2", "property": "Mössbauer parameters", "of": {"nucleus": "197Au"}, "method": {"name": "r²SCAN", "program": "dft", "known_error": "Those of linear gold(I) were 11 to 38% too small, and those of square-planar gold(III) up to 1.9 mm/s off, most of all where the measured one is near zero."}, "notes": ["Spin–orbit coupling is left out, which can move the gradients at and beside Au. In our tests it moved some heavy elements' by next to nothing, and Bi's in Bi₂Se₃ by over half.", "Where the asymmetry is near 1, the signs and Vzz's axis say little.", "The line was fitted to shifts from −1.47 to +2.45 mm/s, so one outside that range may be further off."], "caution": "Some of these results are doubtful; see the notes after them.", "values": {"sites": {"Au1": {"isomer_shift_mm_per_s": null, "quadrupole_splitting_mm_per_s": -0.28, "Vzz_1e21_V_per_m2": -2.35, "asymmetry": 0.95, "Vzz_axis": "along a"}, "Au2": {"isomer_shift_mm_per_s": null, "quadrupole_splitting_mm_per_s": -1.51, "Vzz_1e21_V_per_m2": -14.1, "asymmetry": 0.2, "Vzz_axis": "along b"}, "Au3": {"isomer_shift_mm_per_s": null, "quadrupole_splitting_mm_per_s": -0.47, "Vzz_1e21_V_per_m2": -4.39, "asymmetry": 0.23, "Vzz_axis": "along c"}, "Au4": {"isomer_shift_mm_per_s": null, "quadrupole_splitting_mm_per_s": 0.21}}}, "structure": {"cell": {"a": 3.572, "b": 3.754, "c": 13.677}, "sites": [["Cu", "1a", 0, 0, 0], ["Cu", "1a", 0, 0, 0.2679], ["Cu", "1b", 0, 0.5, 0.411], ["Cu", "1b", 0, 0.5, 0.7086], ["Cu", "1c", 0.5, 0, 0.135], ["Cu", "1c", 0.5, 0, 0.7059], ["Cu", "1d", 0.5, 0.5, 0.2701], ["Cu", "1d", 0.5, 0.5, 0.5635], ["Au", "1a", 0, 0, 0.5669], ["Au", "1b", 0, 0.5, 0.1263], ["Au", "1c", 0.5, 0, 0.408], ["Au", "1d", 0.5, 0.5, 0.9172], ["Ga", "1a", 0, 0, 0.8312]], "relaxed_in": "r²SCAN", "starting_structure": "a calculated one from the Alexandria database"}, "ground_state": {"method": "r²SCAN", "program": "dft", "energy_above_hull_meV_per_atom": 88, "magnetic_order": "none"}, "notes_on_the_results": {"notes": ["The parameters are for atoms at rest. Velocities are for the γ ray of 77.3 keV. The splitting has the sign of eQVzz, for the ground level's tabulated quadrupole moment Q of +547 mb (Stone, IAEA, INDC(NDS)-0833, 2021). A site's number counts its element's sites in the structure's order.", "At Au1 the isomer shift comes out as +2.22 mm/s.", "At Au1, a coarser mesh of k-points changes the quadrupole splitting by 0.05 mm/s.", "At Au2 the isomer shift comes out as +2.95 mm/s.", "At Au3 the isomer shift comes out as +2.29 mm/s.", "At Au3, a coarser mesh of k-points changes the quadrupole splitting by 0.10 mm/s.", "At Au4 the isomer shift comes out as +0.87 mm/s.", "At Au4, a coarser mesh of k-points changes the quadrupole splitting by 0.10 mm/s.", "So its gradient, in 10²¹ V/m², isn't given as a value: Vzz = +1.80 along c and η = 0.79.", "By Löwdin's projections in the DFT code, Au1's d orbitals hold 9.74 electrons, and dxy + dx²−y² − (dxz + dyz)/2 − dz² is 0.00, with z along the axis of Vzz; Au2's d orbitals hold 9.75 electrons, and dxy + dx²−y² − (dxz + dyz)/2 − dz² is +0.03, with z along the axis of Vzz; Au3's d orbitals hold 9.75 electrons, and dxy + dx²−y² − (dxz + dyz)/2 − dz² is +0.01, with z along the axis of Vzz. These counts move charge from anions to cations, so they compare only between sites with like neighbours, and to about 0.03 electron. A positive imbalance makes Vzz more positive, but uneven p orbitals, which aren't counted, often outweigh it.", "The isomer shift is against a source in Pt, from the density at the nucleus by a straight line that is fitted to the measured shifts of 12 sites. It misses those by nearly a fifth of their range, so the shift isn't given as a value."]}, "run_times": {"this_property": ["r²SCAN single point with electric field gradients (13 atoms, 972 k-points): 4.0 min on 4 vCPUs (Intel Xeon).", "r²SCAN single point with electric field gradients on a coarser k-mesh as a check (13 atoms, 462 k-points): 2.0 min on 4 vCPUs (Intel Xeon).", "r²SCAN single point (13 atoms, 504 k-points): 24 s on 16 vCPUs (AMD EPYC).", "Together these used 30 vCPU-minutes."]}}